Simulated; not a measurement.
{"step": "H2O* → OH* + H*", "covered_by": "O*, 12 in the cell, or 7.6 a nm²", "face": "PtSi(011)", "about": "Part of a network of reactions for the thermal atomic layer deposition of PtSi on itself. The slab was cut from the crystal at rev-vdW-DF2's lattice (a = 5.657, b = 3.626, c = 5.967 Å), and is 8.2 Å thick, with its lowest 50% of atoms held and Si outermost. In rev-vdW-DF2 it had the lowest surface energy of 37 endings of 9 low-index faces that aren't polar, each in its smallest cell, at chemical potentials midway between those of the film's equilibria with its two neighbouring solids. In rev-vdW-DF2's tests of this slab with Cl, CO and an adatom, a finer k-mesh than the energies' moved an energy of adsorption by up to 0.02 eV (1.4%), and more held layers by 0.11 eV (9.7%), where the percentages are of those energies' mean size.", "method": "Plane-wave PAW DFT in our DFT code. rev-vdW-DF2 made the structures and vibrations, from starts that learned potentials proposed, and r²SCAN+rVV10, optB88-vdW and RPBE are single points on those structures. optB88-vdW is close kin to rev-vdW-DF2, so their agreement shows little. RPBE has no dispersion, so it binds large fragments too weakly, to the slab and to each other. A star marks what is adsorbed. Energies are electronic, with no zero-point energy unless they say so. PET-MAD ran with D3 dispersion. The slab is Pt48Si48, with its lowest 48 atoms held, in a cell of 1.58 nm² by 25 Å, with a dipole correction. Its k-mesh is 2×2 shifted for structures and 2×2 shifted for energies, which are extrapolated from a Gaussian smearing of 0.2 eV. Each energy had a search for lower electronic states. rev-vdW-DF2's also tested for a magnet, and the other methods have spin only where it found one. In a bond or a structure the slab's atoms are marked (s) and the layer's (l), and z is from the slab's highest atom under the layer alone. Atoms count as bonded within 1.22 times the sum of their covalent radii plus 0.1 Å, and hollows of different stacking aren't told apart. Wavenumbers are with the slab held still, so by the reduced mass the stretch of a bond to one of its atoms is too low, by up to about half where that atom is much the lighter. The layer is held still too, so the stretch of a heavy atom's bond to one of its light atoms can be several times too low. The layer's copies are spectators, and whatever the equation names is added to them. Every structure has that same count, which stay whole on the slab but are arranged anew, and its energy is taken against the layer alone, as its own search arranged it, which needn't be the lowest way. What is added can squeeze the spectators into the rest of a small cell, which can cost more than on a wide face at this coverage. Only a metal atom that is added, bare or in a complex, may bond to spectators, and not if one of its ligands is their like. Any other bond to one counts as another species, and so as another step. Whether such a layer would form, or last at a process's temperature, isn't tested here. Each reactant and product is at its lowest found, in a cell of its own with the whole layer.", "the_layer_alone_in_rev-vdW-DF2": {"copies_by_their_bonds": {"O to 2 Si": 7, "O to 1 Pt and 1 Si": 3, "O to 1 Si": 2}, "it_rebuilds_the_face": "It moves atoms of the slab by up to about 1.6 Å."}, "search": "The learned potential PET-MAD began 18 scans and 40 guesses with the bonds half made, tried tops in 64 further arrangements of the spectators, and refined the lowest. DFT tried 2 of its lowest paths, and a lower one may exist. Moves between sites, of the spectators too, are taken to be faster than the step.", "known_errors": ["Against 15 barriers of small molecules on Ru, Rh, Ir and NiAl, derived from measurements (three are those of functionals that match molecular beams, one of them RPBE), the mean absolute error was 0.41 eV (46% of the mean size) in rev-vdW-DF2, 0.50 (55%) in r²SCAN+rVV10, 0.35 (39%) in optB88-vdW and 0.16 (18%) in RPBE. On average rev-vdW-DF2 put the 7 from the gas 0.56 eV (77%) too low, the 5 splittings on the surface 0.29 eV (31%) too low and the 3 recombinations 0.28 eV (22%) too high. In rev-vdW-DF2, 29 differences between them of over 0.2 eV (0.87 on average) were 58% off, and 86% had the right sign. So rev-vdW-DF2 missed our pass mark (0.2 eV and 25%, with differences under 50% off and 85% right in sign). RPBE met it. Trends between faces are barely tested. No measured case had a halogen, a precursor or a large ligand, or was on Mo or a silicide.", "That check is of clean faces. Among spectators only two values were checked, water's binding among O on Ru and CO's barrier to burning among O on Rh (with 0.44 of a layer, against the measured 0.5), and the mean absolute error was 0.18 eV (20% of the mean size) in rev-vdW-DF2, 0.33 (37%) in r²SCAN+rVV10, 0.18 (21%) in optB88-vdW and 0.27 (30%) in RPBE. These are too few for a pass.", "A lower arrangement may exist. A fragment that is no step's reactant has seldom had such a start.", "Of 161 random states and tops on covered faces, a search twice as long from another seed found one lower by over 0.1 eV for 29 (18%), by 1.12 eV at most, and only a higher one for 25. It found one for 1 of the 2 that had none.", "In 14 random cases with no spin in the narrower cells, VASP's r²SCAN+rVV10 gave the saddles' heights over their two ends within 0.008 eV of this program's on average (1.0% of their mean size), and 0.04 eV at worst."], "outcome": "The top is a saddle that was converged on DFT's forces, with a negative curvature along its mode. DFT relaxations from its two sides gave the structures before and after it. Those could stop at 0.05 eV/Å, so either may be a shelf and no true minimum.", "top_above_the_reactants_eV": {"covered": {"rev-vdW-DF2": 0.64, "r²SCAN+rVV10": 0.66, "optB88-vdW": 0.65, "RPBE": 0.66, "range": "0.02 eV, 3% of their mean size (0.02 eV without RPBE)"}, "clean": {"rev-vdW-DF2": 0.3, "r²SCAN+rVV10": 0.31, "optB88-vdW": 0.32, "RPBE": 0.36}}, "top_above_the_free_molecule_eV": {"covered": {"rev-vdW-DF2": -0.33, "r²SCAN+rVV10": -0.36, "optB88-vdW": -0.34, "RPBE": 0.28, "range": "0.64 eV, 195% of their mean size (0.03 eV without RPBE)", "signs": "differ, but only by RPBE's"}, "clean": {"rev-vdW-DF2": -0.24, "r²SCAN+rVV10": -0.4, "optB88-vdW": -0.19, "RPBE": 0.2}}, "rise_of_the_top_from_the_clean_face_eV": {"rev-vdW-DF2": -0.09, "r²SCAN+rVV10": 0.04, "optB88-vdW": -0.15, "RPBE": 0.08, "range": "0.23 eV, of values near zero (0.19 eV without RPBE)", "signs": "differ"}, "rates": {"about": "By transition-state theory, at kT/h over the highest in free energy of the top and the two sides, with no tunnelling, diffusion or count of equivalent paths. Where two fragments meet, a constant is per site, and is to be multiplied by both coverages. The adsorbate's atoms vibrate harmonically on a rigid slab, with imaginary modes and those under 50 cm⁻¹ raised to that, which understates the entropy of what is loosely bound. They leave out the layer's own vibrations and the entropy of its arrangements. The products apart have no energy here, so no rise to them is counted.", "°C": [200, 300, 400], "forward": {"rev-vdW-DF2_zero_point_change_to_the_top_eV": -0.16, "rev-vdW-DF2_prefactor_over_the_top_at_300_°C_per_s": "8.8e+12", "log10_rate_constant_per_s": {"rev-vdW-DF2": [7.8, 8.7, 9.4], "r²SCAN+rVV10": [7.6, 8.6, 9.3], "optB88-vdW": [7.7, 8.6, 9.3], "RPBE": [7.5, 8.5, 9.2], "range": [0.3, 0.2, 0.2], "range_without_RPBE": [0.2, 0.1, 0.1]}}, "from_the_gas": {"about": "Of an ideal gas that is trapped at every collision, and then either leaves or takes this step, on 15 sites a nm². It assumes a free way to where the path begins, which may be a ready hole in the layer, so the real chance may be orders of magnitude lower.", "collisions_per_site_and_s_at_10_Pa": [19000.0, 17000.0, 16000.0], "log10_chance_per_collision_if_the_way_in_is_free": {"rev-vdW-DF2": [-0.1, -0.2, -0.5], "r²SCAN+rVV10": [0.0, -0.1, -0.4], "optB88-vdW": [0.0, -0.2, -0.4], "RPBE": [-5.6, -5.2, -4.8], "range": [5.6, 5.1, 4.4], "range_without_RPBE": [0.1, 0.1, 0.1]}}}, "in_rev-vdW-DF2": {"apart": {"H2O*": "O to 1 Si", "OH*": "O to 1 Si"}, "along_the_path": {"before": {"eV_against_the_top_on_the_structures_mesh": -0.64, "parting_O1–H3_Å": 1.03, "bonded": "O to 1 Si"}, "top": {"eV_against_the_top_on_the_structures_mesh": 0.0, "parting_O1–H3_Å": 1.32, "bonded": "O to 1 Si; H to 1 Pt"}, "after": {"eV_against_the_top_on_the_structures_mesh": -0.71, "parting_O1–H3_Å": 2.47, "bonded": "O to 1 Si; H to 1 Pt"}}, "at_the_top": {"bonds_to_the_slab_Å": {"O1–Si(s)": [1.78], "H3–Pt(s)": [1.8]}, "own_bonds_Å": {"O1–H2": 0.98}, "bader_charge_e": -0.32, "bader_charges_e": {"O1": -1.24, "H2": 0.57, "H3": 0.34}, "work_function_eV": {"the_layer_alone": 5.8, "with_it": 5.7}, "wavenumbers_cm-1": "991i 155 321 429 547 814 1032 1301 3490", "to_the_nearest_spectators_Å": ["O1–O(l) 2.67", "O1–O(l) 3.02", "H2–O(l) 3.83"], "structure_Å": "O1 0.00 0.00 0.67; H2 0.05 -0.91 1.04; H3 -0.76 -0.08 -0.41; Si(s) 1.32 0.32 -0.48; Pt(s) -0.64 0.19 -2.18; O(l) 2.50 0.95 0.57; O(l) -1.88 2.33 0.29; O(l) -1.03 -4.53 0.38"}}, "doubts": ["The barrier to getting through the layer from the gas has no estimate here, and may be what limits this step."], "notes_on_the_results": {"doubts": ["H2O*, with the layer, moves an atom of the slab by about 2.16 Å, so it doesn't simply lie on the face as that was cut.", "OH*, with the layer, moves an atom of the slab by about 1.67 Å, so it doesn't simply lie on the face as that was cut.", "The top, with the layer, moves an atom of the slab by about 2.17 Å, so it doesn't simply lie on the face as that was cut.", "The top is taken against the reactant's rearranged layer too."]}, "run_times": ["a search for a fragment's layers with the learned potential PET-MAD (116 atoms): 3,905 s on 16 vCPUs (AMD EPYC).", "anneals by molecular dynamics, and relaxations with a learned potential, and not DFT (108 atoms): 130 s on one shared H100.", "relaxations with a learned potential, and not DFT (108 atoms): 1 s on one shared H100.", "rev-vdW-DF2 relaxation of a slab in our DFT code, 4 runs (108 atoms): 158 to 365 s each on 16 vCPUs (AMD EPYC, Intel Xeon).", "rev-vdW-DF2 single point on a slab in our DFT code, with a search for lower electronic states, 6 runs (108 to 111 atoms): 36 to 446 s each on 16 vCPUs (AMD EPYC, Intel Xeon).", "a search for a fragment's poses with the learned potential PET-MAD (99 atoms): 636 s on 16 vCPUs (Intel Xeon).", "a search for a step's saddles with the learned potential PET-MAD, 2 runs (99 to 111 atoms): 904 to 2,875 s each on 16 vCPUs (AMD EPYC).", "a search for a fragment's poses among spectators with the learned potential PET-MAD (111 atoms): 1,688 s on 16 vCPUs (Intel Xeon).", "rev-vdW-DF2 search for a saddle and its ends in our DFT code, with the learned potential PET-MAD choosing the steps (111 atoms): 1,136 s on 16 vCPUs (AMD EPYC).", "r²SCAN+rVV10 single point on a slab in our DFT code, with a search for lower electronic states, 3 runs (108 to 111 atoms): 165 to 179 s each on 16 vCPUs (AMD EPYC).", "optB88-vdW single point on a slab in our DFT code, with a search for lower electronic states, 3 runs (108 to 111 atoms): 35 to 127 s each on 16 vCPUs (AMD EPYC, Intel Xeon).", "RPBE single point on a slab in our DFT code, with a search for lower electronic states, 3 runs (108 to 111 atoms): 42 to 83 s each on 16 vCPUs (AMD EPYC, Intel Xeon).", "rev-vdW-DF2 force constants of an adsorbate by finite differences in our DFT code (111 atoms): 435 s on 16 vCPUs (AMD EPYC)."]}